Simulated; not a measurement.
{"formula": "VSn2", "space_group": "Fddd", "property": "magnetic moments under pressure", "method": {"name": "r²SCAN, from cells of slightly less and more volume with the shape and atoms relaxed, at 0 K", "program": "dft", "known_error": "In our tests of r²SCAN on three strongly magnetic metals, the net moment's fall with pressure was within 12% of the measured one in two of them, but three times too small in YFe₂, and in 29 crystals whose d ln m/d ln V was 1 or more, another meta-GGA found no magnetic order in half, and typically differed by a factor of two in the rest."}, "notes": ["r²SCAN can give V, Cr or Mn moments that are too large, or that the real metal lacks, and may then make it far too soft. In one test, on ten metals in which a third or more of the atoms were of those elements and had at least 1 μB, three bulk moduli were 24 to 43% below the measured ones, and the rest within 18%.", "The values leave out spin–orbit coupling.", "The remaining notes are on the crystal's structure and ground state.", "r²SCAN puts grey tin, the reference for Sn, about 0.1 eV per atom too far below white tin, the metal (against the real difference in Mehl et al., arXiv:2010.07168). So a metal's formation energy can be about 0.1 eV too high for each Sn atom, as our fit to measured intermetallics also finds, with a wide scatter. That changes its energy above the hull only where elemental Sn is a competing phase.", "r²SCAN can give a metal moments that are too large, or that the real one lacks, and can choose the wrong order.", "r²SCAN's large moments on V made several metals' volumes over 5% too large in our tests."], "caution": "The crystal's structure or ground state is in some doubt; see the notes after the results.", "values": {"log_moment_slope_with_log_volume": 5.09, "hydrostatic_bulk_modulus_GPa": 67.5}, "structure": {"origin_choice": 2, "cell": {"a": 5.513, "b": 9.616, "c": 18.75}, "sites": [["V", "16g", 0.125, 0.125, 0.2521], ["Sn", "16f", 0.125, 0.2904, 0.125], ["Sn", "16g", 0.125, 0.125, 0.5421]], "relaxed_in": "r²SCAN", "starting_structure": "a measured one from the Crystallography Open Database"}, "ground_state": {"method": "r²SCAN", "program": "dft", "energy_above_hull_meV_per_atom": 38, "magnetic_order": "antiferromagnetic"}, "notes_on_the_results": {"notes": ["With 2% less and more volume (steps of 0.02 in ln V), and the shape and atoms relaxed, in the same magnetic order, the pressure changes by +1.45 and −1.25 GPa, which is a bulk modulus of 67.5 GPa. Each 1% of volume changes a by 0.27%, b by 0.44% and c by 0.29%.", "The integral of the spin density's size, which is 0.69 μB per atom, changes by −10.51% when squeezed and by +9.85% when stretched, so d ln m/d ln V is 5.09.", "The remaining notes are on the crystal's structure and ground state.", "Learned potentials relaxed some other structures of this formula and put them higher, and DFT didn't calculate them, so one may still be lower.", "In its magnetic order, a distortion strains the crystal by up to 0.4% and shifts atoms by up to 0.06 Å, which is averaged out in the structure that is given."]}, "run_times": {"this_property": ["r²SCAN relaxation in a fixed cell, 11 runs (24 atoms, 200 k-points, spin-polarised): from 13 min (3 steps) to 30 min (5 steps) on 16 vCPUs, summing to 3.9 h."]}}